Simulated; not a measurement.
{"formula": "Sr2Pd15Bi2", "space_group": "R-3m", "property": "plasma frequency and Fermi velocity", "method": {"name": "r²SCAN", "program": "The DFT code and BoltzTraP2 26.3.1", "known_error": "In our tests on 28 metals, its plasma frequencies missed the measured ones by 13% in the median and were mostly too high, most of all in the magnets Fe and FeSn, at 1.7 and 2.6 times the measured."}, "notes": ["BoltzTraP2 interpolated the bands from 1243 irreducible k-points. The sums over the Fermi surface are at 300 K, without spin–orbit coupling. The plasma frequency is Drude's, unscreened. All electrons are taken to have one mean free path λ, which isn't calculated. Correlations that make electrons heavier are left out."], "values": {"plasma_frequency_eV": 2.13, "rms_fermi_velocity_1e5_m_per_s": 1.8, "resistivity_times_mean_free_path_1e-16_ohm_m2": 22.7, "lowest_plasma_frequency_eV": 2.04, "highest_plasma_frequency_eV": 2.31, "resistivity_times_mean_free_path_along_best_axis_1e-16_ohm_m2": 20.4, "resistivity_times_mean_free_path_along_worst_axis_1e-16_ohm_m2": 24.1}, "structure": {"cell": {"a": 9.354, "c": 13.794}, "sites": [["Sr", "6c", 0, 0, 0.3559], ["Pd", "9d", 0.5, 0, 0.5], ["Pd", "18f", 0.3077, 0, 0], ["Pd", "18h", 0.1644, 0.8356, 0.4882], ["Bi", "6c", 0, 0, 0.1087]], "relaxed_in": "r²SCAN", "starting_structure": "a calculated one from the Alexandria database"}, "ground_state": {"method": "r²SCAN", "program": "dft", "energy_above_hull_meV_per_atom": 78, "magnetic_order": "none"}, "notes_on_the_results": {"notes": ["The plasma frequency is 2.04 eV in the ab plane and 2.31 along c, with a root mean square of 2.13. On their own k-mesh, these sums have 0.99 states per eV and atom at the Fermi level.", "The resistivity times λ is 24.1 × 10⁻¹⁶ Ω m² in the ab plane and 20.4 along c, with a harmonic mean of 22.7."]}, "run_times": {"this_property": ["r²SCAN single point with band energies, 11 runs (19 atoms, 175 k-points): from 23 s (bands at 31 k-points) to 2.8 min (bands at 512 k-points) on 16 vCPUs (Intel Xeon), summing to 16 min.", "BoltzTraP2, band interpolation and Boltzmann transport, 5 runs (19 atoms): from 2 s (10 bands, 31 irreducible k-points) to 10 s (11 bands, 1,243 irreducible k-points) on 4 vCPUs (AMD EPYC), summing to 19 s.", "Together these used 4.3 vCPU-hours."]}}